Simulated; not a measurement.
{"formula": "Zr2Ti3In3", "space_group": "Immm", "property": "plasma frequency and Fermi velocity", "method": {"name": "r²SCAN", "program": "The DFT code and BoltzTraP2 26.3.1", "known_error": "In our tests on 28 metals, its plasma frequencies missed the measured ones by 13% in the median and were mostly too high, most of all in the magnets Fe and FeSn, at 1.7 and 2.6 times the measured."}, "notes": ["BoltzTraP2 interpolated the bands from 1352 irreducible k-points. The sums over the Fermi surface are at 300 K, without spin–orbit coupling, averaged over magnetic domains. The plasma frequency is Drude's, unscreened. All electrons are taken to have one mean free path λ, which isn't calculated. Correlations that make electrons heavier are left out.", "These are the figures of the magnetic order that is given, and can change much with that order.", "The remaining notes are on the crystal's structure and ground state.", "r²SCAN can give a metal moments that are too large, or that the real one lacks, and can choose the wrong order."], "values": {"plasma_frequency_eV": 2.25, "rms_fermi_velocity_1e5_m_per_s": 2.61, "resistivity_times_mean_free_path_1e-16_ohm_m2": 27.3, "lowest_plasma_frequency_eV": 1.84, "highest_plasma_frequency_eV": 2.88, "resistivity_times_mean_free_path_along_best_axis_1e-16_ohm_m2": 17.9, "resistivity_times_mean_free_path_along_worst_axis_1e-16_ohm_m2": 37.4}, "structure": {"cell": {"a": 4.204, "b": 4.371, "c": 17.735}, "sites": [["Zr", "4i", 0, 0, 0.2437], ["Ti", "2a", 0, 0, 0], ["Ti", "4j", 0.5, 0, 0.1163], ["In", "2c", 0.5, 0.5, 0], ["In", "4j", 0.5, 0, 0.3761]], "relaxed_in": "r²SCAN", "starting_structure": "a calculated one from the Alexandria database"}, "ground_state": {"method": "r²SCAN", "program": "dft", "energy_above_hull_meV_per_atom": 52, "magnetic_order": "antiferromagnetic"}, "notes_on_the_results": {"notes": ["The plasma frequency is 2.88 eV along a, 1.87 along c and 1.84 along b, with a root mean square of 2.25. On their own k-mesh, these sums have 0.58 states per eV and atom at the Fermi level.", "The resistivity times λ is 17.9 × 10⁻¹⁶ Ω m² along a, 36.7 along c and 37.4 along b, with a harmonic mean of 27.3."]}, "run_times": {"this_property": ["r²SCAN single point with band energies, 8 runs (16 atoms, 288 k-points, spin-polarised): from 33 s (bands at 176 k-points) to 95 s (bands at 676 k-points) on 16 vCPUs (AMD EPYC), summing to 9.2 min.", "BoltzTraP2, band interpolation and Boltzmann transport, 4 runs (16 atoms, 18 bands): from 4 s (80 irreducible k-points) to 13 s (1,352 irreducible k-points) on 4 vCPUs (AMD EPYC), summing to 27 s.", "Together these used 2.5 vCPU-hours."]}}